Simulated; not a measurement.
{"formula": "HfTe2", "space_group": "P-3m1", "property": "relaxed structure and ground state", "method": {"name": "MS2", "program": "VASP 6.6.1", "in_general": "The crystal is relaxed with density functional theory in VASP, a plane-wave PAW code, using MS2, a meta-GGA functional, with spin. DFT starts from a learned potential's guess (PET-MAD or PET-OMat) where that lies near the starting structure, and from the starting structure too where the guess goes far. A few collinear magnetic orders are tried wherever a moment survives, and the relaxation keeps the starting symmetry unless such an order lowers it. All this is at 0 K, for perfectly ordered crystals, without zero-point energy, spin–orbit coupling, a Hubbard U or long-range dispersion forces. VASP gives the energies, forces and stresses, and our own optimiser moves the atoms and the cell, with the stress corrected for the finite cutoff. In our tests, runs on one structure settled in states up to 0.17 eV per atom apart, and volumes were up to 8% too small."}, "values": {"volume_Å3_per_atom": 29.98, "density_g_per_cm3": 8.01, "formation_energy_eV_per_atom": -0.828, "band_gap_eV": 0.0, "magnetic_order": "none"}, "structure": {"cell": {"a": 3.902, "c": 6.821}, "sites": [["Hf", "1a", 0, 0, 0], ["Te", "2d", "1/3", "2/3", 0.2597]], "relaxed_in": "MS2", "starting_structure": "a calculated one from the Materials Project", "before_relaxation": {"space_group": "P-3m1", "cell": {"a": 3.992, "c": 7.032}, "sites": [["Hf", "1a", 0, 0, 0], ["Te", "2d", "1/3", "2/3", 0.2473]]}}, "notes_on_the_results": {"notes": ["Relaxed HfTe₂: space group P-3m1, 3 atoms in the primitive cell, 29.98 Å³ per atom, 8.01 g/cm³", "Neighbours: Hf has 6 Te at 2.87 Å [HfTe₆ octahedron, angles 86 to 94°]. Te has 3 Hf at 2.87 Å. The shortest Hf–Hf distance is 3.90 Å.", "The strongest bonds, judged by their lengths, form layers, and the shortest contact between those is Te–Te at 3.98 Å.", "Formation energy: −0.828 eV per atom, from hcp Hf (space group P6_3/mmc) and trigonal Te (space group P3_121).", "Magnetism: no moments. No lower state came from starting with parallel spins.", "Band gap (MS2): none, so it is a metal. Its electrons could fill whole bands, but these overlap the next by at least 0.74 eV. The density of states at the Fermi level, averaged over about 0.1 eV, is 0.27 per eV per atom."]}, "run_times": {"this_calculation": ["VASP, MS2 single point, 3 runs (3 atoms, light settings): from 27 s (320 k-points) to 88 s (320 k-points, spin-polarised) on 4 vCPUs, summing to 2.8 min.", "The learned potential PET-OMat, finite-difference Hessian to precondition DFT's relaxation, 2 runs (3 atoms): 12 s each on 4 vCPUs (AMD EPYC).", "VASP, MS2 relaxation (3 atoms, 243 k-points, 6 steps): 3.2 min on 4 vCPUs (AMD EPYC).", "VASP, MS2 relaxation (3 atoms, 1,536 k-points, 6 steps): 3.2 min on 16 vCPUs (Intel Xeon).", "VASP, MS2 single point with band energies (3 atoms, 576 k-points, bands at 161 k-points): 3.7 min on 4 vCPUs (Intel Xeon).", "Together these used 92 vCPU-minutes."]}}